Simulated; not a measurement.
{"formula": "Y2RuIr3Si4", "space_group": "P-4m2", "property": "relaxed structure and formation energy", "method": {"name": "r²SCAN", "program": "dft", "known_error": "On alloys and other crystals with few anions or none in our tests, it missed measured formation enthalpies by 0.05 eV per atom and volumes by 1.5% on average. Its competing phases and elements may have used any of our builds. Put on one zero, their energies agreed within 0.13 meV per atom in nine of ten, but about one magnetic run in fifty ended in another state."}, "notes": ["A learned potential took the relaxation's first steps, and DFT finished it. No distortion of lower symmetry was looked for, except any that an order of spins or orbitals brings, so the crystal may be unstable against one.", "The values with spin–orbit coupling rest on a further run, with no atom moved. All the others leave it out.", "The hull is built from a list of measured and predicted phases of these elements, in the same method. Most of those were relaxed by a learned potential and then loosely by DFT, which in a few left the potential's cell as it was.", "In our tests the cohesive energies of 22 transition metals missed by 0.4 eV per atom on average, and a compound carries its elements' errors in proportion.", "The states at the Fermi level are averaged over about 0.1 eV.", "A label such as Ir1 counts that element's sites, in the structure's order.", "The formation energy is relative to hcp Y (ferromagnetic in r²SCAN, unlike the real metal; the moments lower that metal by about 40 meV per Y atom), hcp Ru, fcc Ir and diamond Si.", "Our list of phases has no other structure of this formula, so none was compared."], "structure": {"cell": {"a": 4.157, "c": 9.597}, "sites": [["Y", "2g", 0, 0.5, 0.2506], ["Ru", "1a", 0, 0, 0], ["Ir", "1b", 0.5, 0.5, 0], ["Ir", "2g", 0, 0.5, 0.6276], ["Si", "1c", 0.5, 0.5, 0.5], ["Si", "1d", 0, 0, 0.5], ["Si", "2g", 0, 0.5, 0.8755]], "relaxed_in": "r²SCAN", "before_relaxation": {"source": "a calculated one from the Alexandria database", "space_group": "P-4m2", "cell": {"a": 4.179, "c": 9.655}, "sites": [["Y", "2g", 0, 0.5, 0.2521], ["Ru", "1a", 0, 0, 0], ["Ir", "1b", 0.5, 0.5, 0], ["Ir", "2g", 0, 0.5, 0.6274], ["Si", "1c", 0.5, 0.5, 0.5], ["Si", "1d", 0, 0, 0.5], ["Si", "2g", 0, 0.5, 0.8748]]}}, "values": {"formation_energy_eV_per_atom": -1.096, "energy_above_hull_meV_per_atom": 47, "cohesive_energy_eV_per_atom": 6.55, "band_gap_eV": 0.0, "states_at_fermi_level_per_eV_per_atom": 0.43, "unenhanced_sommerfeld_coefficient_mJ_per_K2_per_mol_of_atoms": 1.01, "density_g_per_cm3": 9.69, "volume_Å3_per_atom": 16.59, "magnetic_order": "none", "formation_energy_with_spin_orbit_eV_per_atom": -1.09, "band_gap_with_spin_orbit_eV": 0.0, "states_at_fermi_level_with_spin_orbit_per_eV_per_atom": 0.41, "dimensions_of_bonding": 3, "is_polar": false, "nearest_neighbours_Å": {"Ir–Si": 2.38, "Ru–Si": 2.4, "Y–Ir": 3.16}, "neighbours": {"Y": "6 Ir (4 at 3.16 and 2 at 3.18 Å), 8 Si (4 at 3.17 and 4 at 3.18 Å) and 2 Ru at 3.18 Å [1 more Si at 3.60 Å]", "Ru": "4 Si at 2.40 Å, 4 Ir at 2.94 Å and 4 Y at 3.18 Å", "Ir1": "4 Si at 2.40 Å, 4 Ru at 2.94 Å and 4 Y at 3.18 Å", "Ir2": "5 Si (1 at 2.38 and 4 at 2.41 Å) and 4 Y at 3.16 Å", "Si1 and Si2": "4 Ir at 2.41 Å, 4 Si at 2.94 Å and 4 Y at 3.17 Å", "Si3": "3 Ir (1 at 2.38 and 2 at 2.40 Å), 2 Ru at 2.40 Å and 4 Y at 3.18 Å [1 more Y at 3.60 Å]"}, "shortest_distances_of_other_pairs_Å": {"Ir–Ir": 3.83}, "lowest_mixture_of_other_formulas": [{"formula": "YIr2Si2", "space_group": "I4/mmm", "share_of_atoms": 0.5, "formation_energy_eV_per_atom": -1.175, "structure_is_from": "the Materials Project"}, {"formula": "YRuIrSi2", "space_group": "I-4m2", "share_of_atoms": 0.5, "formation_energy_eV_per_atom": -1.112, "structure_is_from": "OQMD"}], "energy_above_that_mixture_meV_per_atom": 47}, "notes_on_the_results": {"notes": ["No lower state came from starting with parallel spins."]}, "run_times": {"relaxation_and_ground_state": ["The learned potential PET-MAD, first guess at the structure, which DFT may not use (10 atoms): 9 s on 4 vCPUs (Intel Xeon).", "r²SCAN single point, 5 runs (10 atoms): from 10 s (196 k-points, light settings) to 23 s (576 k-points) on 4 vCPUs (AMD EPYC), summing to 81 s.", "r²SCAN relaxation (10 atoms, 256 k-points, 5 steps): 10 s on 16 vCPUs (AMD EPYC).", "r²SCAN single point with band energies (10 atoms, 256 k-points, bands at 144 k-points): 11 s on 16 vCPUs (AMD EPYC).", "r²SCAN single point with density of states (10 atoms, 147 k-points, 1,176-point k-mesh for the density of states): 14 s on 4 vCPUs (AMD EPYC).", "r²SCAN+SOC single point with density of states (10 atoms, 147 k-points, 1,176-point k-mesh for the density of states): 18 s on 16 vCPUs (AMD EPYC).", "Together these used 17 vCPU-minutes."]}}